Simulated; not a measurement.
{"material": "amorphous Si₅₀K₃₀Na₂₀ oxide", "nominal_atomic_percent": {"K": 13.33, "Na": 8.89, "O": 55.56, "Si": 22.22}, "how_its_cells_were_made": "The learned potential PET-MAD-S 1.6 cooled 6 melts of about 99 atoms (starting temperature 3600 to 4200 K) at 80 to 92 K/ps, with its pressure corrected to DFT's, to 45% of their starting temperature, and then to 300 K in a few ps. VASP, in r²SCAN+rVV10 without spin, then relaxed each glass's atoms and volume at 0 K. Springs kept the hot anions from pairing. So fast a quench leaves more disorder than a real glass has, and the composition may really crystallise or unmix.", "cells": 6, "density": {"method": "The volume that VASP's r²SCAN+rVV10 gave after the learned potential's quench.", "known_error": "It was 4% from the measured density (root mean square) in 45 oxide glasses and dense films.", "g_per_cm3": 2.39}, "thermal_conductivity": {"method": "Calculated by the harmonic theory of Allen and Feldman, in r²SCAN+rVV10 without spin, by our plane-wave PAW DFT code. That relaxed each cell's atoms again at its volume, to 0.003 eV/Å, and found its force constants by perturbation theory, at 500 eV and Γ. They were interpolated to 4×4×4 wavevectors, with the long-ranged forces of the Born charges. A mode's diffusivity sums its couplings to the others by the heat flux, and we gave that sum's delta function a Gaussian's standard deviation of 1.1 meV, which is four spacings of the lower half of the modes. The modes have Bose–Einstein statistics, and the structure is frozen at every temperature. Anharmonicity, the long free paths of sound waves, any electrons' heat and a film's interfaces are left out.", "known_error": "It usually reads low, and it failed its check on films. For about 55 bulk oxide glasses at room temperature, it gave a median 0.8 of the measured value, and 0.65 to 1.1 for eight in ten. About a quarter of those were measured as diffusivities, which we multiplied by our own heat capacities. For 19 oxide and nitride films the median was 0.8 too, but that range was 0.5 to 1.6, and it predicted the changes between one laboratory's films no better than assuming none. In–Zn and In–Ga–Zn oxides read 0.45 to 0.75, and no oxide of Hf or Zr could be checked. Other temperatures are nearly unchecked, and the cold values can be much lower still, as Si₃N₄'s was at 100 K.", "numerical_tests": "In tests on three to fourteen oxide cells each, other k-points, a higher cutoff or HSE06 moved the value at 300 K by under 2%. Twice the atoms moved Al₂O₃'s by 2%, and SiO₂'s by −1 ± 8%. VASP's force constants, with our own sum, agreed within 3% in two cells.", "cautions": ["Some of these results are doubtful; see the notes after them."], "at_300_k_w_per_m_k": 0.618, "its_standard_error_over_the_cells": 0.02, "by_cell_at_300_k_w_per_m_k": {"1": 0.62, "2": 0.681, "3": 0.587, "4": 0.589, "5": 0.673, "6": 0.558}, "thermal_diffusivity_at_300_k_mm2_per_s": 0.335, "by_temperature_w_per_m_k": {"100 K": 0.383, "150 K": 0.482, "200 K": 0.544, "250 K": 0.586, "300 K": 0.618, "400 K": 0.661, "500 K": 0.689, "600 K": 0.707}, "notes_on_the_results": {"cautions": ["In cells 1 and 5, some interpolated modes away from Γ are imaginary, and are left out."]}}, "minimum_thermal_conductivity": {"method": "Cahill and Pohl's formula, for comparison, with the speeds of sound from Voigt's averages of VASP's r²SCAN+rVV10 elastic constants. For those a learned potential proposed how the ions follow a strain.", "known_error": "For about 75 oxides and nitrides, the value at 300 K was a median 1.0 times the measured one, and 0.7 to 1.6 for eight in ten. Such cells' Young's moduli average about a fifth under the measured ones, so the speeds are probably a tenth low.", "longitudinal_and_transverse_speeds_km_per_s": [4.68, 2.64], "at_300_k_w_per_m_k": 0.81, "at_high_temperature_w_per_m_k": 0.89}, "thermodynamics": {"method": "Our harmonic sums over the same r²SCAN+rVV10 modes of our DFT code, at constant volume.", "known_error": "They weren't checked against measurements. They leave out anharmonicity, expansion, the glass transition and the configurational entropy.", "heat_capacity_j_per_g_k": {"100 K": 0.367, "150 K": 0.512, "200 K": 0.62, "250 K": 0.704, "300 K": 0.772, "400 K": 0.871, "500 K": 0.937, "600 K": 0.981}, "vibrational_entropy_at_300_k_j_per_k_and_mole_of_atoms": 20.1, "zero_point_energy_mev_per_atom": 82.1}, "vibrations": {"method": "Our sums over the same harmonic r²SCAN+rVV10 modes and Allen–Feldman diffusivities of our DFT code, with the cells pooled. A participation ratio is 1 where all atoms share a mode's energy equally.", "known_error": "They weren't checked against measurements. In four cells of various glasses, VASP's wavenumbers agreed within about 5 cm⁻¹ (root mean square). So small a cell describes the lowest band poorly, and overstates a localised mode's participation ratio.", "columns": ["per cent of the modes", "their mean diffusivity in mm²/s", "per cent of the conductivity at 300 K", "their mean participation ratio at Γ", "per cent of the infrared intensity at Γ, by the Born charges of every cell"], "by_wavenumber_per_cm": {"0 to 100": [11.5, 0.593, 29.1, 0.27, 1.0], "100 to 200": [20.5, 0.408, 34.6, 0.31, 3.9], "200 to 300": [13.7, 0.297, 15.7, 0.35, 3.7], "300 to 400": [11.0, 0.204, 7.7, 0.36, 3.7], "400 to 500": [10.9, 0.232, 7.5, 0.39, 10.5], "500 to 600": [4.2, 0.121, 1.3, 0.28, 2.3], "600 to 700": [3.9, 0.13, 1.0, 0.25, 3.3], "700 to 800": [4.9, 0.12, 1.0, 0.2, 6.0], "800 to 900": [1.8, 0.038, 0.1, 0.08, 4.7], "900 to 1000": [5.8, 0.122, 0.7, 0.13, 27.0], "1000 to 1100": [8.3, 0.174, 1.0, 0.18, 24.6], "1100 to 1200": [3.6, 0.216, 0.4, 0.13, 9.3]}}, "dielectric_response": {"method": "Perturbation theory in r²SCAN+rVV10 by our DFT code, on a shifted 2×2×2 mesh, with the ions' part from the harmonic modes at Γ. One soft mode can dominate that part in a cell, so these are medians over every cell.", "known_error": "These weren't themselves checked against measurements. In 356 oxide cells both constants were a median 2% above those of a method in VASP, whose static constant erred by about 25% against measured oxides. That one was 1.6 to 1.8 times too high for five of nine films with much La or Zr, and only 0.4 to 0.6 of the four highest measured constants, those of Nb₂O₅, SrTa₂O₆, LaLuO₃ and a bismuth borate.", "electronic_dielectric_constant": 2.25, "static_dielectric_constant": 6.13, "mean_born_charges_e": {"K": 1.16, "Na": 1.04, "O": -1.61, "Si": 2.91}}, "run_times": ["r²SCAN+rVV10 relaxation, perturbation theory with a field and Allen–Feldman sums in our DFT code, 6 runs (99 atoms): 493 to 725 s each on 16 vCPUs (AMD EPYC)."]}